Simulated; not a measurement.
{"formula": "Ca2RhZn", "space_group": "P2_1/m", "property": "Bader charges", "method": {"name": "r²SCAN, with Bader's analysis of the density", "program": "our DFT code", "known_error": "In our tests on over 100 crystals, our DFT code's and VASP's mean charges of an element differed by 0.01 e in the median, and by about 0.3 e at most, in perchlorates, where our DFT code's match a calculation with all the electrons."}, "notes": ["A Bader charge is not an oxidation state: in a salt it's usually smaller, and in an alloy it also counts how the atoms share the space.", "Our own script averages the atoms' charges, and gives any maximum of the density on a bond between two like atoms of a non-metal or metalloid to those atoms.", "Electrons between the atoms, as in an electride, count as an atom's unless the density has a maximum there."], "structure": {"cell": {"a": 5.877, "b": 4.175, "c": 8.292, "beta": 109.82}, "sites": [["Ca", "2e", 0.1924, 0.25, 0.4204], ["Ca", "2e", 0.7281, 0.25, 0.9377], ["Rh", "2e", 0.1675, 0.25, 0.7791], ["Zn", "2e", 0.6465, 0.25, 0.2812]], "relaxed_in": "r²SCAN", "starting_structure": "a calculated one from the Alexandria database"}, "values": {"mean_charges_e": {"Ca": 1.31, "Rh": -1.88, "Zn": -0.74}, "mean_basin_volumes_Å3": {"Ca": 15.7, "Rh": 36.3, "Zn": 28.1}}, "ground_state": {"method": "r²SCAN", "program": "our DFT code", "energy_above_hull_meV_per_atom": 0, "magnetic_order": "none"}, "run_times": {"this_property": ["Our DFT code, r²SCAN single point with Bader charges (8 atoms, 480 k-points): 16 s on 16 vCPUs (AMD EPYC)."]}}